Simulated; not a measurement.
{"formula": "Li4PoO4", "space_group": "Cmcm", "property": "relaxed structure and formation energy", "method": {"name": "r²SCAN", "program": "our DFT code", "known_error": "On oxides and halides in our tests, it missed measured formation enthalpies by 0.07 eV per atom and volumes by 1% on average."}, "notes": ["A learned potential took the relaxation's first steps, and DFT finished it. No distortion of lower symmetry was looked for, except any that an order of spins or orbitals brings, so the crystal may be unstable against one.", "The values with spin–orbit coupling rest on a further run, with no atom moved. All the others leave it out. In our tests on six compounds, our DFT code and VASP differed by 0.01 eV per atom on average in the coupling's effect on the formation energy.", "The hull is built from a list of measured and predicted phases of these elements, in the same method. Most of those were relaxed by a learned potential and then loosely by DFT, which in a few left the potential's cell as it was.", "Without spin–orbit coupling, which lowers free atoms of Tl, Pb, Bi and Po, the cohesive energy is too high.", "The density takes Po's mass number as 209.", "A label such as Li1 counts that element's sites, in the structure's order.", "The formation energy is relative to bcc Li, simple cubic Po and O₂ molecules.", "Nearly all the compounds of Po from which the hull is built are copies of like elements' compounds, so a missing competing phase is likelier than usual.", "Polonium has no stable isotope, so this crystal is radioactive.", "Without spin–orbit coupling, the gap in r²SCAN of a compound of Pb, Bi or Po can be far wider than the real one, as it is in PbTe and Bi₂Te₃.", "With spin–orbit coupling a gap in r²SCAN is usually too narrow, so it needn't be nearer the real one than the gap without."], "values": {"formation_energy_eV_per_atom": -1.732, "energy_above_hull_meV_per_atom": 23, "cohesive_energy_eV_per_atom": 3.94, "band_gap_eV": 2.44, "gap_is_direct": false, "least_direct_gap_eV": 2.48, "density_g_per_cm3": 4.95, "volume_Å3_per_atom": 11.21, "magnetic_order": "none", "formation_energy_with_spin_orbit_eV_per_atom": -1.666, "band_gap_with_spin_orbit_eV": 2.15, "least_direct_gap_with_spin_orbit_eV": 2.19, "dimensions_of_bonding": 3, "is_polar": false, "nearest_neighbours_Å": {"Li–O": 1.9, "Po–O": 2.04}, "neighbours": {"Li1": "4 O (2 at 1.90 and 2 at 2.01 Å) [LiO₄ tetrahedron, angles 99 to 118°]", "Li2": "4 O (1 at 1.92 and 3 at 2.08 Å) [LiO₄, with angles of 95, 101, 113 and 129°]", "Po": "4 O (2 at 2.04 and 2 at 2.19 Å) [PoO₄, with angles of 100, 106 and 147°]", "O1": "4 Li (2 at 2.01 and 2 at 2.08 Å) and 1 Po at 2.04 Å", "O2": "4 Li (2 at 1.90, 1 at 1.92 and 1 at 2.08 Å) and 1 Po at 2.19 Å"}, "shortest_distances_of_other_pairs_Å": {"Li–Li": 2.46, "Li–Po": 2.91, "Po–Po": 3.58}, "lowest_mixture_of_other_formulas": [{"formula": "Li2PoO3", "space_group": "Cmce", "share_of_atoms": 0.667, "formation_energy_eV_per_atom": -1.641, "structure_is_by_analogy": true}, {"formula": "Li2O", "space_group": "Fm-3m", "share_of_atoms": 0.333, "formation_energy_eV_per_atom": -1.982, "structure_is_from": "the Materials Project"}], "energy_above_that_mixture_meV_per_atom": 23}, "structure": {"cell": {"a": 8.881, "b": 7.205, "c": 6.308}, "sites": [["Li", "8e", 0.1471, 0, 0], ["Li", "8g", 0.1536, 0.2612, 0.25], ["Po", "4c", 0, 0.618, 0.25], ["O", "8f", 0, 0.2112, 0.008], ["O", "8g", 0.2364, 0.5315, 0.25]], "relaxed_in": "r²SCAN", "before_relaxation": {"source": "a guess, made by putting other elements into another crystal's structure, with its cell estimated from like compounds, by learned potentials and a fit to DFT's volumes", "space_group": "Cmcm", "cell": {"a": 8.953, "b": 7.229, "c": 6.279}, "sites": [["Li", "8e", 0.1478, 0, 0], ["Li", "8g", 0.1535, 0.2647, 0.25], ["Po", "4c", 0, 0.6186, 0.25], ["O", "8f", 0, 0.2073, 0.008], ["O", "8g", 0.2381, 0.5404, 0.25]]}}, "notes_on_the_results": {"notes": ["Through its 4 O, each Li shares edges with 3 Li, and corners with 6 Li (Li–O–Li 95 to 170°) and 4 Po. Through its 4 O, Po shares corners with 16 Li.", "Another structure of this formula, one built by analogy in space group P-1, lies 3 meV per atom below the crystal, which counts as a tie, and its volume is about 2% smaller.", "The relaxed crystal is itself among the listed phases, one built by analogy with a form of Li₄CeO₄.", "No moments survive from a start with parallel spins.", "The band gap is indirect, from Γ to a point near k = (0, 0, 0.16). At their nearest, the two edges' k-points lie 0.15 Å⁻¹ apart. The least direct gap lies at a point near k = (0, 0, 0.13). Here k is in the reciprocal axes of the conventional cell."]}, "run_times": {"relaxation_and_ground_state": ["The learned potential PET-MAD, first guess at the structure, which DFT may not use (18 atoms): 16 s on 4 vCPUs (AMD EPYC).", "Our DFT code, r²SCAN single point, 3 runs (18 atoms): from 3 s (32 k-points) to 14 s (48 k-points, spin-polarised) on 4 vCPUs (AMD EPYC), summing to 26 s.", "Our DFT code, r²SCAN relaxation (18 atoms, 48 k-points, 11 steps): 37 s on 4 vCPUs (AMD EPYC).", "Our DFT code, r²SCAN single point with band energies (18 atoms, 48 k-points, bands at 71 k-points): 4 s on 16 vCPUs (AMD EPYC).", "Our DFT code, r²SCAN single point with band energies (18 atoms, 48 k-points, bands at 13 k-points): 5 s on 4 vCPUs (AMD EPYC).", "Our DFT code, r²SCAN+SOC single point with band energies, 2 runs (18 atoms, 32 k-points): 21 s (bands at 12 k-points) and 5.2 min (with a search for the band edges over many further k-points) on 16 vCPUs.", "Together these used 95 vCPU-minutes."]}}